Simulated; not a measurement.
{"property": "XPS core-level shifts at a defect", "host": "crystalline InGaZnO₄, with Ga and Zn ordered in rows", "formula": "InGaZnO4", "space_group": "P2/m", "defect": "Sc on a site of Ga", "symbol": "Sc_Ga(0)", "charge": 0, "series": ["Core-level shifts of the host's atoms around a guest on a site of Ga in crystalline InGaZnO₄, with Ga and Zn ordered in rows"], "method": "Every value is calculated by DFT, and not measured, in the plane-wave PAW program VASP 6.6.1. The cell has 168 sites, on a lattice from r²SCAN in our DFT code, with one mean-value k-point, a cutoff of 410 eV, a finer grid for the density than usual and the PAW files Ga_d_GW, In_d, O, Sc_sv and Zn. The start is the lowest state of this charge in an earlier search of many sites, shapes and spins, in r²SCAN and HSE06. Its relaxation is in the meta-GGA r²SCAN, as a closed shell. That state's bonds, charges and core levels are used to choose at most three atoms, within 5.5 Å of the defect. On that structure, r²SCAN, the screened hybrid HSE06 and the GGA PBEsol give each one's binding energy as the difference of two total energies (ΔSCF), without and with a whole core hole. Its electron leaves the cell, the valence electrons relax, and the atoms and the other core electrons are held. The hole has no spin, and there is no spin–orbit coupling. Such an energy holds a constant of the PAW file, so only its shift is given, from a reference in the same supercell. Our own code aligns each cell with the perfect one by its far atoms' core levels, and takes out the potential of a charged defect's images, as Kumagai and Oba's point charges (Phys. Rev. B 89, 195205) in the crystal's calculated static permittivity. Bader charges are from critic2, with the smooth valence density summed in the whole density's basins, so they can differ from all-electron ones. The warm-ups start from neutral atoms' density, which in a charged cell draws a harmless warning from VASP's mixer (BRMIX).", "definitions": "A positive shift is to a higher binding energy. It's that between two peaks of one sample, with one Fermi level, in the limit of few defects. A defect that moves the Fermi level also moves all the peaks together, which isn't counted. A charged defect's own potential is counted, with no screening by free carriers or by a nearby defect of the other sign. The initial-state part is from the Kohn–Sham core level in the ground state, and the screening part is the rest, which is negative where the electrons screen the hole better than at the reference. The final state is the one that an SCF with a closed shell reached, and there are no satellites, widths or intensities. Few atoms lie beside a dilute defect, so a shift doesn't show that its peak could be seen. A small v is a vacancy.", "lab_check": "This method missed its lab check, whose mark was a mean miss of 25%. On 36 shifts of a host's atom with one or two known bonds changed, r²SCAN's mean miss was 0.63 eV, or 56% of the measured shifts' mean size (59% in HSE06 and 52% in PBEsol). Of the 34 that were measured at 0.3 eV or more, it gave 33 the right sign and 1 almost no shift, but it gave the smaller shift of Si–H in silicon the wrong sign. All are lines of O, C, Si, Ge or As, so no metal's line was checked, and none was measured at a lone defect in a bulk crystal. They are of the same bond at a surface, at an interface or in a film, where its strain, screening and charge differ. Our shift was too large in 13 of the 14 where our defect was charged (mostly O–H), and too small in 15 of the 22 where it was neutral. On 6 shifts between two forms of a guest, mostly in heavily doped or implanted samples, r²SCAN's mean miss was 2.55 eV (89%), with every sign right. Most of that miss is from two shifts in SiO₂ between forms of opposite charge, which it made about 2.5 times too large.", "known_error": "In our tests in r²SCAN, a cell about twice as large moved 35 shifts at 16 charged defects by a mean 0.02 eV (1.5% of their mean size) and at most 0.08, and 12 shifts at 6 neutral ones by a mean 0.04 eV (6%) and at most 0.15, at a deep defect in silicon. A cutoff of 600 eV with harder PAW files for the light elements moved 20 shifts by a mean 0.01 eV (0.7%). Like atoms' core levels in the perfect cells differ by up to 0.04 eV, and mostly by under 0.01, so a shift of under 0.1 eV means little. Searching 47 defects again, with three times the random moves, found a state that was over 0.1 eV lower at 5 of their 154 stable charges (3%), all in oxides.", "notes": ["Sc's own line isn't given, as this defect is the reference for Sc's other forms in this crystal."], "lines": [{"line": "O 1s", "atom": "O3", "which": "the O whose bonds the defect changes most, or one of several such, which is on or near a site of its own, 2.0 Å from the nearest part of the defect", "neighbours_in_r²SCAN": "1 Ga at 1.87 Å, 2 Zn at 1.97 to 2.33 Å and 1 Sc at 2.01 Å", "Bader_charge_in_r²SCAN_e": -1.32, "against": "the line of O on the same kind of site in the perfect crystal", "shift_eV": {"r²SCAN": -0.26, "HSE06": -0.26, "PBEsol": -0.25}, "shift_from_the_mean_line_of_all_its_sites_eV": {"r²SCAN": 0.0, "HSE06": 0.01, "PBEsol": 0.01}, "agreement_between_methods": "The three methods agree on the sign. They span 0.01 eV, or 4% of their mean size.", "parts_in_r²SCAN_eV": {"initial_state": -0.26, "screening": 0.0}, "alignment_and_images_included_in_r²SCAN_eV": 0.0, "reference_sites_in_r²SCAN": [{"share": 0.25, "neighbours": "2 Ga at 1.88 to 2.15 Å and 2 Zn at 1.97 to 1.98 Å", "Bader_charge_e": -1.3, "shift_from_the_mean_eV": 0.07}, {"is_this_atom's": true, "share": 0.25, "neighbours": "2 Ga at 1.89 to 1.90 Å and 2 Zn at 1.99 to 2.34 Å", "Bader_charge_e": -1.3, "shift_from_the_mean_eV": 0.27}, {"share": 0.25, "neighbours": "1 Zn at 1.98 Å and 3 In at 2.15 to 2.17 Å", "Bader_charge_e": -1.28, "shift_from_the_mean_eV": -0.24}, {"share": 0.25, "neighbours": "1 Ga at 1.94 Å and 3 In at 2.21 to 2.23 Å", "Bader_charge_e": -1.3, "shift_from_the_mean_eV": -0.1}]}, {"line": "Ga 2p", "atom": "Ga11", "which": "of the Ga at and around the defect, the one with the largest initial-state shift, which is on or near a site of its own, 3.3 Å from the nearest part of the defect", "neighbours_in_r²SCAN": "5 O at 1.87 to 2.18 Å", "Bader_charge_in_r²SCAN_e": 1.92, "against": "the line of Ga in the perfect crystal", "shift_eV": {"r²SCAN": -0.07, "HSE06": -0.07, "PBEsol": -0.06}, "agreement_between_methods": "The three methods agree that it's within 0.1 eV of zero. They span 0.01 eV.", "parts_in_r²SCAN_eV": {"initial_state": -0.06, "screening": -0.01}, "alignment_and_images_included_in_r²SCAN_eV": 0.0, "reference_sites_in_r²SCAN": [{"neighbours": "5 O at 1.88 to 2.15 Å", "Bader_charge_e": 1.93}]}], "structure_in_r²SCAN": {"shape": "One Sc lies on a 5-fold site of Ga, with 5 O at 1.99 to 2.19 Å.", "largest_force_eV_per_Å": 0.02, "triplet_above_the_closed_shell_at_this_structure_and_k_point_eV": 2.64, "nearest_and_most_shifted_atoms": {"columns": "atom, x, y and z (Å from the defect's middle), Bader charge (e), and initial-state shift (eV; Ga 2p, In 3d, O 1s and Zn 2p) from its own site in the perfect crystal, or for one of the defect's own atoms from its reference", "rows": ["Sc1 0.000 0.000 0.000 +2.05 –", "O2 1.702 0.985 -0.311 -1.31 -0.22", "O3 -1.703 1.048 -0.205 -1.32 -0.26", "O4 0.055 -1.999 -0.208 -1.32 -0.26", "O5 0.006 0.006 2.046 -1.33 -0.18", "O6 0.044 0.026 -2.190 -1.33 -0.04", "Ga7 1.662 0.959 -2.452 +1.93 +0.00", "Zn8 -0.011 -1.942 -2.529 +1.33 +0.03", "Zn9 -1.685 0.962 -2.532 +1.33 +0.02", "Zn10 -3.340 -0.001 0.099 +1.33 +0.01", "Ga11 -1.662 2.903 0.024 +1.92 -0.06", "Zn12 -1.675 -2.894 0.093 +1.32 +0.01", "Ga13 1.682 -2.892 0.023 +1.92 -0.05", "Zn14 3.346 0.012 0.119 +1.33 +0.02", "Zn15 1.688 2.898 0.116 +1.33 +0.02", "In16 0.008 -1.905 3.127 +1.94 +0.00", "O17 -1.620 2.899 -2.156 -1.30 -0.06", "O18 1.700 -2.852 -2.159 -1.30 -0.06"]}, "primitive_cell_Å": ["6.6346 0.0248 0.0275", "-1.6479 2.8543 0.0000", "1.6985 0.9806 8.6074"], "supercell_matrix": [[-2, -3, 1], [0, 3, -1], [-1, -3, -1]], "nearest_image_Å": 13.2}, "run_times": ["r²SCAN relaxation in VASP, with core levels and a triplet's single point (168 atoms): 2,746 s on 16 vCPUs (AMD EPYC).", "r²SCAN relaxation of the perfect cell in VASP, with core levels (168 atoms): 1,183 s on 16 vCPUs (AMD EPYC).", "r²SCAN single point in VASP, and its Bader charges in critic2, 2 runs (168 atoms): 746 to 760 s each on 16 vCPUs (AMD EPYC).", "r²SCAN single points without a core hole and with each, in VASP, from a semilocal warm-up, 3 runs (168 atoms): 829 to 2,516 s each on 16 vCPUs (AMD EPYC, Intel Xeon).", "HSE06 single point without a core hole, in VASP, from a semilocal warm-up, 2 runs (168 atoms): 3,085 to 3,777 s each on 16 vCPUs (AMD EPYC).", "HSE06 single point with a core hole, in VASP, from a semilocal warm-up, 7 runs (168 atoms): 2,487 to 3,359 s each on 16 vCPUs (AMD EPYC, Intel Xeon).", "PBEsol single points without a core hole and with each, in VASP, from a semilocal warm-up, 3 runs (168 atoms): 487 to 3,202 s each on 16 vCPUs (AMD EPYC).", "PBEsol single point without a core hole, in VASP, from a semilocal warm-up (168 atoms): 293 s on 16 vCPUs (AMD EPYC)."]}